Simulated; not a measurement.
{"property": "adsorption energy", "adsorbate": "PH3", "adsorbate_name": "phosphine", "adsorbate_formula": "H3P", "surface": "bare rutile GeO₂(110)", "series": ["Adsorption of the hydrides of Si, P, S and Cl on bare rutile GeO₂(110), changing the element", "Adsorption of PH3 on the bare (110) faces of rutile oxides, changing the metal"], "definition": "The energy of the slab with one adsorbate, less those of the relaxed clean slab and the free adsorbate, so that a negative one means binding. It has no zero-point, thermal or spin–orbit term.", "method": "Plane-wave PAW DFT, with a dipole correction and Gaussian smearing of 0.01 eV, extrapolated to none. r²SCAN+rVV10 relaxed the slabs at a cutoff of 570 eV with the Γ point. rev-vdW-DF2, RPBE-D3, HSE06-D3 and ωB97M-V are self-consistent single points on those structures, at 510 eV (570 for ωB97M-V). D3 is the dftd3 library's, with zero damping for RPBE and Becke–Johnson damping for HSE06. The free adsorbate is in a box, at Γ. The DFT code's cutoffs are the middle of a smooth edge, and its single points have its search for lower electronic states. The slab's runs have no spin, and that with the adsorbate was tested for a magnetic state.", "slab": "The slab was cut from the bulk crystal, with 4 trilayers, of which the lowest 2 are held. Its back is bare and relaxed. Its cell has 96 O and 48 Ge, and one adsorbate on one side, which is 0.93 per nm².", "search": "The learned potential PET-MAD with D3 proposed poses from 80 starts and 48 further moves. DFT took a few steps in 10 trials, and went on to relax 4. The search was for the whole molecule, and didn't look for its reactions, whose products may lie much lower. Starts were put in contact, so a barrier may lie between the gas and a structure here.", "known_errors": "Against 25 measured energies of small molecules on bare MgO, TiO₂ and ZnO, r²SCAN+rVV10 passed our check. It missed them by 0.12 eV on average (20% of their mean), always binding too strongly, and changes between like cases by 0.08 eV (23%). The other methods' errors in the energies were 9% in rev-vdW-DF2, 17% in RPBE-D3, 24% in HSE06-D3 and 19% in ωB97M-V. None of those adsorbates had P, so this case counts as unchecked. In 76 adsorptions of molecules on silicon and, less often, its oxide and nitride, mostly weak ones, the mean differences from our values corrected to CCSD(T) were 8% (0.05 eV) for r²SCAN+rVV10, 10% for rev-vdW-DF2, 12% for ωB97M-V, 15% for RPBE-D3 and 17% for HSE06-D3. In 70 random cases, two searches that were at least as thorough as this one differed by over 0.05 eV in five (by up to 1.2 eV, or about 50%), and in a sixth only one of them found a minimum with the molecule whole. So a lower structure is missed in a few per cent or more. In 25 cases, 1.3 to 2 times the area moved the energy by 0.02 eV on average (1%), and 0.19 at most. In 27 cases on nine crystalline faces, a slab half as thick again moved it by 0.01 eV on average (1%) and 0.08 at most, but on rutile TiO₂(110) the thickness moved it by up to 0.3 eV (12%).", "notes": ["Binding on this face changes with the number of layers. On the bare slab, split water is bound about 0.1 eV (7%) more weakly than with five or six."], "adsorption_energy_eV": {"r²SCAN+rVV10": -1.2, "rev-vdW-DF2": -1.03, "RPBE-D3": -0.95, "HSE06-D3": -1.28, "ωB97M-V": -1.16}, "agreement": "The 5 functionals agree on the sign. They span 0.33 eV, or 28% of r²SCAN+rVV10's value.", "log10_of_the_desorption_rate_per_s": {"about": "Only an estimate, which takes the binding energy for the barrier. Its prefactor of 1e15 per second is assumed, and could be off by two or three powers of ten. Each 0.1 eV of error in the energy is about another, and r²SCAN+rVV10 mostly binds too strongly, so the true rate is probably higher, and may lie outside the range. A reaction may come first.", "150 °C": {"r²SCAN+rVV10": 1, "range_over_the_functionals": [0, 4]}, "300 °C": {"r²SCAN+rVV10": 4, "range_over_the_functionals": [4, 7]}}, "in_r²SCAN+rVV10": {"geometry": {"about": "A bond here is a distance within 0.4 Å of the sum of two covalent radii, or 0.3 Å with H.", "binding": "Its P is bonded to 1 Ge of the surface.", "bonds_to_the_surface": {"adsorbate P (which had bonds to 3 H) to surface Ge (which had bonds to 5 O)": {"ang": [2.47], "bond_index_ICOBI": [0.59]}}, "height_of_its_lowest_P_over_the_outermost_O_ang": 1.17, "its_most_changed_bonds_free_and_adsorbed_ang": {"P–H": [[1.419, 1.404], [1.419, 1.404], [1.419, 1.406]]}, "angles_free_and_adsorbed_deg": {"at its bonded P": [[92.8, 92.8, 92.8], [102.9, 103.7, 103.7]]}, "largest_move_in_the_slab_but_for_H_ang": {"Ge": 0.17}, "shortest_distance_to_its_periodic_images_ang": 8.66}, "parts_of_the_energy_eV": {"straining_the_slab": 0.48, "straining_the_adsorbate": 0.2, "joining_the_two_in_those_shapes": -1.88}, "rVV10's_term_within_the_whole_eV": -0.24, "bader_charges_e": {"net_on_the_adsorbate's_atoms": 0.31, "at_its_closest_bonds_before_and_after": {"adsorbate P (which had bonds to 3 H)": [1.52, 1.73], "surface Ge (which had bonds to 5 O)": [2.53, 2.4]}}, "dipole_of_the_free_adsorbate_debye": 0.64, "shift_of_the_vacuum_level_on_adsorption_eV": -1.13, "vibrations": {"about": "Harmonic and unscaled. The slab is fixed but for atoms bonded to the adsorbate (unless 6.5 or more times as heavy as their partner), so some modes are partly the slab's. The zero-point change is with all of it fixed. The adsorbed list has only modes with over 12% of their kinetic energy on the adsorbate. Modes against the surface are rough, and those under 100 cm⁻¹ aren't listed.", "free_per_cm": [2404, 2403, 2392, 1132, 1132, 1000], "adsorbed_per_cm": [2506, 2500, 2467, 1098, 1082, 943, 476, 469, 277, 198, 163], "change_of_zero_point_energy_on_adsorption_eV": 0.1}, "structure": {"about": "In Å, from the slab's nearest atom, with z along the outward normal.", "cell_ang": [[10.619, 0.0, 0.0], [3.333, 10.083, 0.0], [0.0, 0.0, 29.0]], "adsorbate": ["P 0.11 -0.15 2.46", "H 1.40 -0.06 3.01", "H -0.61 0.85 3.14", "H -0.38 -1.34 3.01"], "nearest_atoms_of_the_slab": ["Ge 0.00 0.00 0.00", "O -1.80 2.50 1.29", "O 1.75 -2.42 1.27", "O 1.89 -0.06 0.02", "O -0.53 -1.82 0.02", "O 0.52 1.82 0.11", "O -1.89 0.08 0.11", "O 4.13 -0.82 1.29", "O -0.52 -4.17 1.29", "Ge 2.97 -1.65 0.19", "Ge 0.63 -3.34 0.19", "Ge 2.33 1.71 -0.21", "Ge -2.36 -1.68 -0.21", "Ge -0.65 3.37 0.21", "Ge -2.99 1.68 0.21"]}}, "orbital_levels_from_the_vacuum_eV": {"about": "A thin slab's edges differ from a thick crystal's, and may be those of either face. An empty level within 1.2 eV of the vacuum is left out.", "r²SCAN+rVV10": {"clean_slab_over_the_whole_zone": {"highest_filled": -8.26, "lowest_empty": -5.97}, "free_adsorbate": {"highest_filled": -6.95}, "with_the_adsorbate_on_the_mesh": {"highest_filled": -7.16, "lowest_empty": -4.81, "shares_of_those_on_the_adsorbate": [0.0, 0.01]}}, "HSE06": {"clean_slab_over_the_whole_zone": {"highest_filled": -9.12, "lowest_empty": -5.63}, "free_adsorbate": {"highest_filled": -7.51}, "with_the_adsorbate_on_the_mesh": {"highest_filled": -8.03, "lowest_empty": -4.46, "shares_of_those_on_the_adsorbate": [0.0, 0.01]}}}, "runs_below": "They are those on the slab with its adsorbate, and any that ran out of memory. The references' had like inputs, and are left out with their warnings. The first steps were stopped after six on purpose, which the DFT code can call a failure.", "run_times": ["search for poses with the learned potential PET-MAD-S 1.6.0 and D3 (148 atoms): 1,862 s on 16 vCPUs (AMD EPYC).", "r²SCAN+rVV10 first steps from several poses in the DFT code, 3 runs (148 atoms): 308 to 660 s each on 8 vCPUs (Intel Xeon).", "r²SCAN+rVV10 relaxation, 3 runs (148 atoms): 80 to 141 s each on 8 vCPUs (AMD EPYC, Intel Xeon).", "r²SCAN+rVV10 forces at displaced structures, for vibrations, in the DFT code (148 atoms): 1,464 s on 8 vCPUs (Intel Xeon).", "r²SCAN+rVV10 single point (148 atoms): 326 s on 8 vCPUs (Intel Xeon).", "rev-vdW-DF2 and RPBE single points (148 atoms): 60 s on 8 vCPUs (Intel Xeon).", "HSE06 single point (148 atoms): 345 s on 8 vCPUs (AMD EPYC).", "ωB97M-V single point (148 atoms): 2,336 s on 8 vCPUs (Intel Xeon)."]}